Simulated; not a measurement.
{"formula": "LaCuZn", "space_group": "Pnma", "property": "relaxed structure and formation energy", "method": {"name": "r²SCAN", "program": "dft", "known_error": "On alloys and other crystals with few anions or none in our tests, it missed measured formation enthalpies by 0.05 eV per atom and volumes by 1.5% on average. Its competing phases and elements may have used any of our builds. Put on one zero, their energies agreed within 0.13 meV per atom in nine of ten, but about one magnetic run in fifty ended in another state."}, "notes": ["A learned potential took the relaxation's first steps, and DFT finished it. No distortion of lower symmetry was looked for, except any that an order of spins or orbitals brings, so the crystal may be unstable against one.", "The hull is built from a list of measured and predicted phases of these elements, in the same method. Most of those were relaxed by a learned potential and then loosely by DFT, which in a few left the potential's cell as it was.", "In our tests the cohesive energies of 22 transition metals missed by 0.4 eV per atom on average, and a compound carries its elements' errors in proportion.", "The states at the Fermi level are averaged over about 0.1 eV.", "The formation energy is relative to double hcp La, fcc Cu and hcp Zn."], "values": {"formation_energy_eV_per_atom": -0.291, "energy_above_hull_meV_per_atom": 7, "cohesive_energy_eV_per_atom": 3.39, "band_gap_eV": 0.0, "states_at_fermi_level_per_eV_per_atom": 0.57, "unenhanced_sommerfeld_coefficient_mJ_per_K2_per_mol_of_atoms": 1.34, "density_g_per_cm3": 7.12, "volume_Å3_per_atom": 20.83, "magnetic_order": "none", "dimensions_of_bonding": 3, "is_polar": false, "nearest_neighbours_Å": {"Cu–Zn": 2.62, "La–Cu": 3.0}, "neighbours": {"La": "6 Cu at 3.00 to 3.43 Å, 6 Zn at 3.09 to 3.29 Å and 4 La (2 at 3.72 and 2 at 3.83 Å)", "Cu": "4 Zn (2 at 2.62, 1 at 2.63 and 1 at 2.76 Å) and 6 La at 3.00 to 3.43 Å", "Zn": "4 Cu (2 at 2.62, 1 at 2.63 and 1 at 2.76 Å) and 6 La at 3.09 to 3.29 Å"}, "shortest_distances_of_other_pairs_Å": {"Zn–Zn": 3.74, "Cu–Cu": 3.85}, "lowest_mixture_of_other_formulas": [{"formula": "LaCu2", "space_group": "P6/mmm", "share_of_atoms": 0.5, "formation_energy_eV_per_atom": -0.195, "structure_is_from": "the Materials Project"}, {"formula": "LaZn2", "space_group": "Imma", "share_of_atoms": 0.5, "formation_energy_eV_per_atom": -0.4, "structure_is_from": "the Materials Project"}], "energy_above_that_mixture_meV_per_atom": 7}, "structure": {"cell": {"a": 7.317, "b": 4.568, "c": 7.479}, "sites": [["La", "4c", 0.0209, 0.25, 0.2046], ["Cu", "4c", 0.306, 0.25, 0.9159], ["Zn", "4c", 0.1826, 0.25, 0.5859]], "relaxed_in": "r²SCAN", "before_relaxation": {"source": "a calculated one from the Alexandria database", "space_group": "Pnma", "cell": {"a": 7.306, "b": 4.581, "c": 7.63}, "sites": [["La", "4c", 0.0176, 0.25, 0.2078], ["Cu", "4c", 0.3007, 0.25, 0.9161], ["Zn", "4c", 0.1865, 0.25, 0.5846]]}}, "notes_on_the_results": {"notes": ["Another structure of this formula, one built by analogy with a form of LaMgCu, in space group P-62m, lies 31 meV per atom above the crystal.", "The relaxed crystal is itself among the listed phases, one from Alexandria.", "No lower state came from starting with parallel or opposed spins."]}, "run_times": {"relaxation_and_ground_state": ["The learned potential PET-MAD, first guess at the structure, which DFT may not use (12 atoms): 9 s on 4 vCPUs (AMD EPYC).", "r²SCAN single point, 8 runs (12 atoms): from 25 s (128 k-points, light settings) to 78 s (128 k-points, spin-polarised, light settings) on 4 vCPUs (Intel Xeon), summing to 6.7 min.", "r²SCAN single point, 3 runs (spin-polarised, light settings): from 18 s (12 atoms, 128 k-points) to 26 s (24 atoms, 64 k-points) on 16 vCPUs (Intel Xeon), summing to 69 s.", "r²SCAN relaxation (12 atoms, 160 k-points, 5 steps): 28 s on 16 vCPUs (Intel Xeon).", "r²SCAN single point with band energies (12 atoms, 180 k-points, bands at 176 k-points): 18 s on 16 vCPUs (Intel Xeon).", "Together these used 58 vCPU-minutes."]}}